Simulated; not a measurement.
{"formula": "SrAu4Sn", "space_group": "F-43m", "property": "band gap", "method": {"name": "HSE06, without phonons or spin–orbit coupling, but for the values that name the coupling", "program": "dft", "known_error": "In our tests HSE06 closed several narrow gaps, of up to 0.3 eV, and an optical one of 0.75 eV. A zero can also be false where the real crystal has a lower symmetry."}, "values": {"band_gap_eV": 0.0, "band_gap_with_spin_orbit_eV": 0.0}, "structure": {"cell": {"a": 8.017}, "sites": [["Sr", "4a", 0, 0, 0], ["Au", "16e", 0.6249, 0.6249, 0.6249], ["Sn", "4c", 0.25, 0.25, 0.25]], "relaxed_in": "r²SCAN", "starting_structure": "a calculated one from the Alexandria database"}, "ground_state": {"method": "r²SCAN", "program": "dft", "energy_above_hull_meV_per_atom": 92, "band_gap_eV": 0.0, "band_gap_with_spin_orbit_eV": 0.0, "magnetic_order": "none"}, "notes_on_the_results": {"notes": ["The valence and conduction bands overlap, by at least 0.42 eV.", "When HSE06 is made self-consistent with spin–orbit coupling, any gap is still under 0.05 eV."]}, "run_times": {"this_property": ["HSE06 single point with band energies (6 atoms, 5×5×5 k-mesh, bands at 7 k-points): 21 s on 16 vCPUs (AMD EPYC).", "HSE06+SOC single point with band energies (6 atoms, 5×5×5 k-mesh, bands at 4 k-points): 2.1 min on 16 vCPUs (AMD EPYC).", "Together these used 39 vCPU-minutes."]}}